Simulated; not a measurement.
{"formula": "Li6GeBr8", "space_group": "Fm-3m", "property": "lattice thermal conductivity", "of": {"temperature_K": 600}, "method": {"name": "the phonons' Boltzmann equation with three-phonon, four-phonon and isotope scattering, and wave-like tunnelling between branches, on forces from r²SCAN", "program": "The DFT code, phono3py 4.13 and FourPhonon 1.3, with our own scripts for the force constants", "known_error": "In our tests near 300 K, some in PBEsol, crystals that were too anharmonic for this method or had imaginary modes came out at 0.3 to 4 times the measured value."}, "notes": ["The crystal is taken as perfectly ordered, and any mixing of its elements on one kind of site, as in a solid solution, would usually lower the conductivity, and greatly if their masses differ widely.", "An element's sites are numbered in the order in which the structure lists them.", "Wavevectors q are in the reciprocal axes of the conventional cell.", "The remaining notes are on the crystal's structure and ground state.", "The gap of a halide in r²SCAN is typically 25 to 35% too narrow, by our tests."], "caution": "Some of these results are doubtful; see the notes after them.", "values": {"conductivity_W_per_m_K": null}, "structure": {"cell": {"a": 11.068}, "sites": [["Li", "24d", 0, 0.25, 0.25], ["Ge", "4a", 0, 0, 0], ["Br", "8c", 0.25, 0.25, 0.25], ["Br", "24e", 0.2518, 0, 0]], "relaxed_in": "r²SCAN", "starting_structure": "a calculated one from the Alexandria database"}, "ground_state": {"method": "r²SCAN", "program": "dft", "energy_above_hull_meV_per_atom": 18, "magnetic_order": "none"}, "notes_on_the_results": {"notes": ["The conductivity isn't settled, since in displacements as large as thermal motion's at 600 K the cubic forces are 39.4% of the harmonic ones, and we trust force constants of the lattice at rest only up to 30%. The fitted force constants give no imaginary phonon.", "Its phonons' widths are on average 58.6% of their frequencies, counting none as over 100%, where we trust this perturbation theory only up to 8%. Without four-phonon scattering, whose calculated rates are unsure once they are so high, the mean width would be 34.8%. The solution itself came to 0.44 W/(m K), as a mean over directions. That and the figures below may be far off, and count as no values. In our tests, crystals that were too anharmonic mostly came out at 0.4 to 0.9 times their measured conductivities, but CuI at 4 times. The force constants were fitted to the forces in 42 randomly displaced supercells, with Born charges found by perturbation theory with r²SCAN.", "The heat capacity is 1.81 MJ/(m³ K). In displacements as large as classical thermal motion's, the cubic forces are 39% of the harmonic ones. The strongest bonds set that figure, which says little of a loosely held atom. Over all the modes, most of which carry little heat, the phonons' widths are on average 58.6% of their frequencies, and would be 34.8% without four-phonon scattering. Four-phonon collisions make 32% of the scattering of those that carry the heat.", "Half of the heat is carried by phonons below 32 cm⁻¹, and nine tenths below 101, in a spectrum that reaches 346. Half is carried by free paths of over 4.1 nm, in modes that hold 0.63% of the heat capacity. Half is carried by phonons that are faster than 1.9 km/s, and half by those that live longer than 1.8 ps. These medians follow whichever modes still carry the heat, so more scattering can raise them.", "By frequency, in steps of 25 cm⁻¹ from zero, the shares of the heat are 38, 38, 8, 6, 2, 0, 0, 1, 1 and 1%, with 5% above 250. By branch, counted from the lowest at each wavevector, the first 6 carry 19, 37, 22, 1, 1 and 1%, and the other 39 together 20%.", "These are the 8 modes with the largest shares of the heat on this mesh of 729 wavevectors, each with its number of equivalent wavevectors, its frequency, speed and lifetime, and their joint share: branch 3 at q = (1/9, 1/9, 1/9), ×8, 21 cm⁻¹, 3.5 km/s, 6.1 ps, 9.6%; branch 2 at q = (2/9, 0, 0), ×6, 14 cm⁻¹, 2.1 km/s, 13 ps, 5.2%; branch 1 at q = (2/9, 0, 0), ×6, 14 cm⁻¹, 2.1 km/s, 13 ps, 5.2%; branch 2 at q = (2/9, 2/9, 0), ×12, 20 cm⁻¹, 2.1 km/s, 6.9 ps, 4.6%; branch 2 at q = (4/9, 2/9, 0), ×24, 31 cm⁻¹, 2.0 km/s, 4.4 ps, 4.1%; branch 2 at q = (1/3, 1/9, 1/9), ×24, 23 cm⁻¹, 1.9 km/s, 4.0 ps, 4.1%; branch 3 at q = (2/9, 2/9, 0), ×12, 32 cm⁻¹, 3.2 km/s, 1.9 ps, 2.8%; branch 3 at q = (1/3, 1/9, 1/9), ×24, 37 cm⁻¹, 3.0 km/s, 0.97 ps, 2.5%. The modes nearest Γ also stand for the longer waves that the mesh misses, so their shares, and those of the lowest frequencies, depend on the mesh. The four-phonon rates are sampled at random, so the lifetime and share of a mode that is scattered mostly that way can be far off.", "It would be 25% higher without four-phonon scattering, the same with one isotope of each element, and the same by relaxation times, which treat every collision as resisting the flow. Tunnelling between modes gives 57% of it, or 0.25 W/(m K), which is left out of the shares of the heat above. Our own correction for the longest sound waves, which phono3py's mesh samples poorly, gives 6% of the conductivity. In grains of 100 nm, whose walls scatter every phonon, it is 0.42 W/(m K), or 95% as much. That includes 0.25 W/(m K) of tunnelling, which was calculated again with the walls' scattering added to the modes' widths. Of the heat in those grains, tunnelling aside, half is carried below 34 cm⁻¹ and nine tenths below 112, and the lowest three branches carry 76%. Tunnelling isn't calculated again for the mean values without four-phonon scattering and with one isotope of each element, but is held at 0.25 W/(m K).", "By the fitted force constants, the lowest optical mode at Γ is 61 cm⁻¹, with 100% of its kinetic energy on Br (100% on Br2); and the lowest mode of the waves that double the cell, at L, is 39 cm⁻¹, moving the atoms mostly across the wavevector, with 80% of its kinetic energy on Br (65% on Br2 and 15% on Br1) and 18% on Ge. Under 40 cm⁻¹ the fit can be off by tens of cm⁻¹, and can hide a weak instability. A mode can be low because its atoms are heavy, so these shares needn't show which atom is held most loosely.", "At 600 K its phonons are strongly damped. Heat then also shifts their frequencies, which is left out, and can change the value by a third or more.", "A separate calculation of its harmonic spectrum, by frozen waves, found no imaginary mode at its own wavevectors."]}, "run_times": {"this_property": ["Drawing of randomly displaced supercells: 1 s on 4 vCPUs (AMD EPYC).", "r²SCAN single point, 26 runs: from 4 s (75 atoms, 2 k-points) to 36 s (45 atoms, 9 k-points) on 16 vCPUs, summing to 4.5 min.", "r²SCAN single point, 20 runs: from 6 s (60 atoms, 2 k-points) to 18 s (45 atoms, 4 k-points) on 4 vCPUs, summing to 3.4 min.", "r²SCAN DFPT permittivity and Born charges with their ground state (15 atoms, 3×3×3 k-mesh, further k-points of its own for the field's response): 12 s on 4 vCPUs (AMD EPYC).", "phono3py and FourPhonon, phonon Boltzmann transport with three-phonon scattering and randomly sampled four-phonon processes, after a fit of force constants to given forces (15 atoms, 729 three-phonon q-points): 1.9 min on 16 vCPUs (AMD EPYC).", "Together these used 2.0 vCPU-hours."]}}